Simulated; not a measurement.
{"formula": "LiTl2SrI5", "space_group": "Cmc2_1", "property": "electric field gradients and quadrupole couplings", "method": {"name": "r²SCAN+rVV10", "program": "dft", "known_error": "In our tests on 74 crystals, 83 quadrupole couplings of various elements lay typically 10% from the measured ones, and within 25% four times in five, though small ones can be far off."}, "notes": ["The gradients are for atoms at rest. Vzz is the tensor's principal value of largest size. A coupling is the size of eQVzz/h, for the isotope's tabulated quadrupole moment Q (Stone, IAEA, INDC(NDS)-0833, 2021). A site's number counts its element's sites in the structure's order.", "Spin–orbit coupling is left out, which can move the gradients at and beside Tl and I. In our tests it moved some heavy elements' by next to nothing, and Bi's in Bi₂Se₃ by over half.", "We haven't compared a gradient at Tl1 and Tl2 with measurement, so the known error doesn't cover it.", "The remaining notes are on the crystal's structure and ground state.", "Without spin–orbit coupling, the gap in r²SCAN+rVV10 of a halide of Tl or Pb is typically about 10% too narrow.", "With spin–orbit coupling a gap in r²SCAN+rVV10 is usually too narrow, so it needn't be nearer the real one than the gap without."], "caution": "Some of these results are doubtful; see the notes after them.", "values": {"sites": {"Li": {"Vzz_1e21_V_per_m2": 0.068, "asymmetry": 0.3, "isotope": "7Li", "quadrupole_coupling_size_MHz": 0.066, "highest_NQR_line_MHz": 0.033}, "Tl1": {"Vzz_1e21_V_per_m2": 7.72, "asymmetry": 0.41}, "Tl2": {"Vzz_1e21_V_per_m2": 7.42, "asymmetry": 0.24}, "Sr": {"Vzz_1e21_V_per_m2": 1.16, "asymmetry": 0.88, "isotope": "87Sr", "quadrupole_coupling_size_MHz": 8.59, "highest_NQR_line_MHz": 1.34}, "I1": {"Vzz_1e21_V_per_m2": -9.46, "asymmetry": 0.11, "Vzz_axis": "towards a neighbouring Li", "isotope": "127I", "quadrupole_coupling_size_MHz": 157, "highest_NQR_line_MHz": 47.1}, "I2": {"Vzz_1e21_V_per_m2": -5.86, "asymmetry": 0.64, "Vzz_axis": "towards a neighbouring Sr", "isotope": "127I", "quadrupole_coupling_size_MHz": 97.5, "highest_NQR_line_MHz": 27.4}, "I3": {"Vzz_1e21_V_per_m2": -0.74, "asymmetry": 0.25, "Vzz_axis": "along b", "isotope": "127I", "quadrupole_coupling_size_MHz": 12.3, "highest_NQR_line_MHz": 3.65}, "I4": {"Vzz_1e21_V_per_m2": -7.54, "asymmetry": 0.33, "Vzz_axis": "at 75° to its shortest bond (to Sr)", "isotope": "127I", "quadrupole_coupling_size_MHz": 125, "highest_NQR_line_MHz": 36.9}, "I5": {"Vzz_1e21_V_per_m2": -6.5, "asymmetry": 0.07, "Vzz_axis": "at 62° to its shortest bond (to Li)", "isotope": "127I", "quadrupole_coupling_size_MHz": 108, "highest_NQR_line_MHz": 32.4}}}, "structure": {"cell": {"a": 4.726, "b": 20.139, "c": 14.492}, "sites": [["Li", "4a", 0, 0.0507, 0], ["Tl", "4a", 0, 0.3793, 0.0938], ["Tl", "4a", 0, 0.3938, 0.7428], ["Sr", "4a", 0, 0.3008, 0.4001], ["I", "4a", 0, 0.0076, 0.6656], ["I", "4a", 0, 0.1407, 0.4153], ["I", "4a", 0, 0.1874, 0.0568], ["I", "4a", 0, 0.2088, 0.7462], ["I", "4a", 0, 0.4634, 0.4046]], "relaxed_in": "r²SCAN+rVV10", "starting_structure": "a calculated one from the Alexandria database"}, "ground_state": {"method": "r²SCAN+rVV10", "program": "dft", "energy_above_hull_meV_per_atom": 6, "magnetic_order": "none"}, "notes_on_the_results": {"notes": ["By Löwdin's projections, I1's p orbital along the axis of Vzz holds 1.88 electrons, and the two across it 1.74 each on average; I4's p orbital along the axis of Vzz holds 1.80 electrons, and the two across it 1.76 each on average; I5's p orbital along the axis of Vzz holds 1.86 electrons, and the two across it 1.82 each on average. These counts move charge from anions to cations, so they compare only between sites with like neighbours, and to about 0.03 electron. In our tests an imbalance of under 0.2 electron followed the gradient poorly.", "Where the asymmetry is near 1, Vzz's sign and axis say little."]}, "run_times": {"this_property": ["r²SCAN+rVV10 single point with electric field gradients (18 atoms, 81 k-points): 34 s on 16 vCPUs (Intel Xeon).", "r²SCAN+rVV10 single point (18 atoms, 81 k-points): 3.6 min on 16 vCPUs (Intel Xeon).", "Together these used 67 vCPU-minutes."]}}